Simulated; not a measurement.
{"formula": "Cs2LaPuSe4", "space_group": "P2/m", "property": "refractive index and optical absorption", "method": {"name": "r²SCAN+rVV10 by independent particles, moved to HSE06's gap, without excitons, local fields, phonons or spin–orbit coupling", "program": "dft", "known_error": "We have no test on magnets, and in our tests on 54 other crystals with direct gaps over 1.2 eV, it missed the refractive index measured below the gap by 3% on average."}, "notes": ["Spin–orbit coupling, which is left out, splits a partly filled f shell, and may change the gap and this spectrum markedly.", "The onsets share the error of HSE06's gap. We have no test on such magnets, and in our tests on four magnetic dioxides of actinides HSE06 missed the measured gap by 0.3 eV on average.", "Coordinates of k are in the reciprocal axes of the conventional cell.", "The remaining notes are on the crystal's structure and ground state.", "A partly filled 5f shell has several states in r²SCAN, and a calculation can end in one that is up to 0.1 eV per atom above the lowest, with another gap and another ranking of the magnetic orders.", "r²SCAN puts the filled 5f levels of plutonium too high and the empty ones too low, so the real gap may be much wider than r²SCAN's.", "With spin–orbit coupling a gap in r²SCAN+rVV10 is usually too narrow, so it needn't be nearer the real one than the gap without.", "r²SCAN+rVV10 can choose the wrong magnetic order, or give one to a crystal that really has none."], "caution": "Some of these results are doubtful; see the notes after them.", "structure": {"cell": {"a": 7.591, "b": 4.413, "c": 8.681, "beta": 107.05}, "sites": [["Cs", "1a", 0, 0, 0], ["Cs", "1e", 0.5, 0.5, 0], ["La", "1f", 0, 0.5, 0.5], ["Pu", "1g", 0.5, 0, 0.5], ["Se", "2m", 0.2366, 0, 0.6923], ["Se", "2n", 0.2772, 0.5, 0.3112]], "relaxed_in": "r²SCAN+rVV10", "starting_structure": "a calculated one from the Alexandria database"}, "values": {"refractive_index_at_long_wavelengths": 2.2, "electronic_permittivity": 4.83, "refractive_index_at_589_nm": 2.33, "refractive_index_at_589_nm_by_polarisation": {"nearly perpendicular to the ab plane": 2.21, "at 3° from a": 2.37, "along b": 2.41}, "birefringence_at_long_wavelengths": 0.133, "birefringence_at_589_nm": 0.206, "abbe_number": null, "onset_of_direct_absorption_at_1_per_μm_eV": 2.57, "onset_above_band_gap_eV": 0.51, "onset_of_direct_absorption_at_10_per_μm_eV": 3.61, "direct_absorption_at_589_nm_per_μm": 0.031, "efficiency_of_an_ideal_solar_cell_0.5_μm_thick_by_direct_absorption_percent": 11.4}, "ground_state": {"method": "r²SCAN+rVV10", "program": "dft", "energy_above_hull_meV_per_atom": 4, "magnetic_order": "ferromagnetic", "kind_of_order_is_decided_in_this_method": false}, "notes_on_the_results": {"notes": ["Every transition is moved up by 1.28 eV, which makes the least direct gap 2.08 eV, as in HSE06. The band gap in HSE06 is 2.05 eV, and without phonons nothing is absorbed between the two.", "The transition across r²SCAN+rVV10's least direct gap, at the zone-boundary point k = (0.5, 0.5, −0.5), is forbidden or nearly so: its Kane energy 2|p|²/m is under 0.01 eV. The first transition at that point whose mean Kane energy is 1 eV or more lies 2.11 eV higher.", "Direct absorption that is under 1 per μm, but can still matter in a thick piece, begins at the least direct gap of 2.08 eV.", "Some polarisation reaches 1 per μm at 2.30 eV, and at 2.78 eV all of them do, a spread of 0.48 eV. The first polarisation lies along b and the last nearly perpendicular to the ab plane, 90° apart. In between, the strongest absorption falls back to 0.92 per μm, at 2.37 eV.", "Up to 9 eV, the mean ε₂, smoothed by 0.1 eV, has peaks of 5.8 at 5.6 eV and 7.5 at 8.0 eV.", "Light of 589 nm lies above the direct gap, so the index there is the real part of a complex one, which we haven't tested and which can change fast with the wavelength. The mean index rises by 0.1360 from 656 to 486 nm, for an Abbe number of 9.8, which doesn't count, since the crystal absorbs at or near those wavelengths.", "Sunlight (AM1.5G) offers 13.4 mA/cm² above the band gap of 2.05 eV, of which a film 500 nm thick on a mirror, with no reflection at its front, absorbs 7.1. With only the radiative loss of a perfect absorber with that gap, a film's efficiency would be 11.4%. That is as uncertain as the absorption near the edge.", "The shift exceeds the gap that it corrects, so the strength of the absorption near the edge is uncertain. Where that absorption is strong, the index is uncertain too, even at long wavelengths. In a magnet one shift for all transitions is crude, and those within an ion's own shell, which colour many such crystals, are missing. With Pu, spin–orbit coupling could lower the edge by anything from almost nothing to about 1.2 eV, and no value from this spectrum is corrected for that. If p, d or f levels of Pu form a band edge, spin–orbit coupling mixes them, which can brighten a weak or forbidden transition, though not one that parity forbids, and can shrink the spread between polarisations. r²SCAN+rVV10 misplaces the f levels of La and Pu, so the transitions from or to them are unreliable.", "The remaining notes are on the crystal's structure and ground state.", "The ground state's moments on plutonium are the spins alone, without the orbital moments that spin–orbit coupling brings. The real moments on plutonium, and their order, may be quite different, or they may vanish.", "The magnetic order is undecided, since the lowest states are too close to rank with confidence.", "The gap depends on the order: in r²SCAN+rVV10 and on the same k-points, another state, with opposed spins and no net moment, has a gap that is 0.06 eV wider."]}, "run_times": {"this_property": ["HSE06 single point with band energies, 2 runs (8 atoms, 45 k-points, bands at 8 k-points, spin-polarised): 7.3 to 8.7 min each on 16 vCPUs (Intel Xeon).", "PBEsol+U single point, 2 runs (8 atoms, 12 k-points, spin-polarised): 13 to 27 s each on 4 vCPUs (Intel Xeon).", "PBEsol+U search for the lowest filling of the orbitals (8 atoms, 12 k-points, spin-polarised, light settings): 81 s on 4 vCPUs (Intel Xeon).", "r²SCAN+rVV10 single point with independent-particle optics, 2 runs (8 atoms, 144 k-points, spin-polarised): 90 s (1 k-point for the optics, 38 empty bands) and 12 min (72 empty bands, k·p interpolation between the k-points) on 16 vCPUs (Intel Xeon).", "Together these used 7.9 vCPU-hours."]}}